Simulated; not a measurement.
{"formula": "La2FeC", "space_group": "Immm", "property": "band gap", "method": {"name": "HSE06, without phonons or spin–orbit coupling", "program": "dft", "known_error": "In our tests HSE06 closed several narrow gaps, of up to 0.3 eV, and an optical one of 0.75 eV. A zero can also be false where the real crystal has a lower symmetry."}, "notes": ["The remaining notes are on the crystal's structure and ground state.", "r²SCAN puts the magnetic metals Cr, Fe and Co too low in energy beside many of their compounds, so one that has been made can seem unstable, most of all where that element is among its competing phases.", "r²SCAN+rVV10 can give a metal moments that are too large, or that the real one lacks, and can choose the wrong order."], "caution": "The crystal's structure or ground state is in some doubt; see the notes after the results.", "structure": {"cell": {"a": 3.753, "b": 3.704, "c": 14.625}, "sites": [["La", "4i", 0, 0, 0.3771], ["Fe", "2a", 0, 0, 0], ["C", "2b", 0, 0.5, 0.5]], "relaxed_in": "r²SCAN+rVV10", "starting_structure": "a calculated one from the Alexandria database"}, "values": {"band_gap_eV": 0.0}, "ground_state": {"method": "r²SCAN+rVV10", "program": "dft", "energy_above_hull_meV_per_atom": 24, "band_gap_eV": 0.0, "magnetic_order": "antiferromagnetic"}, "notes_on_the_results": {"notes": ["The remaining notes are on the crystal's structure and ground state.", "In its magnetic order, a distortion strains the crystal by up to 0.5% and shifts atoms by up to 0.02 Å, which is averaged out in the structure that is given."]}, "run_times": {"this_property": ["HSE06 single point with band energies (8 atoms, 80 k-points, bands at 12 k-points, spin-polarised): 14 min on 16 vCPUs (AMD EPYC).", "HSE06 single point (8 atoms, 80 k-points, spin-polarised): 4.2 min on 16 vCPUs (AMD EPYC).", "Together these used 4.7 vCPU-hours."]}}